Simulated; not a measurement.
{"formula": "Ce2PdSi3", "space_group": "P6/mmm", "property": "Bader charges", "method": {"name": "r²SCAN, with Bader's analysis of the density", "program": "our DFT code", "known_error": "In our tests on over 100 crystals, our DFT code's and VASP's mean charges of an element differed by 0.01 e in the median, and by about 0.3 e at most, in perchlorates, where our DFT code's match a calculation with all the electrons."}, "notes": ["Sites are numbered by element in the order of the structure's list, and are given only where an element's atoms differ by 0.05 e or more.", "A Bader charge is not an oxidation state: in a salt it's usually smaller, and in an alloy it also counts how the atoms share the space.", "Our own script averages the atoms' charges, and gives any maximum of the density on a bond between two like atoms of a non-metal or metalloid to those atoms.", "Electrons between the atoms, as in an electride, count as an atom's unless the density has a maximum there.", "The remaining notes are on the crystal's structure and ground state.", "r²SCAN leaves the 4f electron of trivalent Ce at the Fermi level, which can make an insulator a metal. A partly filled 4f shell has several states in r²SCAN, and a calculation can end in one that is up to 0.1 eV per atom above the lowest.", "r²SCAN can give a metal moments that are too large, or that the real one lacks, and can choose the wrong order."], "caution": "The crystal's structure or ground state is in some doubt; see the notes after the results.", "values": {"mean_charges_e": {"Ce": 1.5, "Pd": -1.17, "Si": -0.61}, "charges_of_unlike_sites_e": {"Ce1": 1.43, "Ce2": 1.52}, "mean_basin_volumes_Å3": {"Ce": 21.1, "Pd": 22.9, "Si": 20.3}}, "structure": {"cell": {"a": 8.249, "c": 4.281}, "sites": [["Ce", "1a", 0, 0, 0], ["Ce", "3f", 0.5, 0, 0], ["Pd", "2d", "1/3", "2/3", 0.5], ["Si", "6m", 0.1647, 0.3294, 0.5]], "relaxed_in": "r²SCAN", "starting_structure": "a calculated one, made by putting other elements into a structure from the Materials Project or the Crystallography Open Database and relaxing it with the learned potential PET-OMat"}, "ground_state": {"method": "r²SCAN", "program": "our DFT code", "energy_above_hull_meV_per_atom": 0, "magnetic_order": "antiferromagnetic"}, "notes_on_the_results": {"notes": ["The remaining notes are on the crystal's structure and ground state.", "Learned potentials relaxed some other structures of this formula and put them higher, and DFT didn't calculate them, so one may still be lower."]}, "run_times": {"this_property": ["Our DFT code, r²SCAN single point with Bader charges (24 atoms, 6×6×6 k-mesh, spin-polarised): 2.2 min on 16 vCPUs (Intel Xeon)."]}}